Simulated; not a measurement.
{"formula": "Na4Sn3S8", "space_group": "C2/c", "property": "elastic stiffness", "method": {"name": "r²SCAN, from the stresses under strains of about 1% with the atoms relaxed, at 0 K", "program": "dft", "known_error": "In our tests of r²SCAN on semiconductors and insulators without moments, the bulk modulus was typically 6% from the measured one (167 crystals), and the shear modulus 4%, mostly too high (57)."}, "notes": ["The constants are the independent ones, in Voigt's notation, with x along a and y in the plane of a and b.", "The first three moduli are a polycrystal's, as Hill's means of Reuss's and Voigt's bounds, and they give the sound speeds and the Debye temperature. The hydrostatic bulk modulus is a single crystal's, in the limit of zero pressure. The minimum conductivity is Cahill's estimate of what vibrations alone would carry in the same solid fully disordered, at high temperature, and isn't the crystal's.", "An elastically stable crystal can still have unstable vibrations.", "The values leave out spin–orbit coupling.", "The remaining notes are on the crystal's structure and ground state.", "The gap in r²SCAN is typically 20 to 30% too narrow, by our tests."], "structure": {"cell": {"a": 11.438, "b": 7.233, "c": 17.814, "beta": 95.24}, "sites": [["Na", "8f", 0.1436, 0.1217, 0.1624], ["Na", "8f", 0.22, 0.1511, 0.3714], ["Sn", "4e", 0, 0.5885, 0.25], ["Sn", "8f", 0.1018, 0.332, 0.9679], ["S", "8f", 0.0261, 0.1737, 0.8503], ["S", "8f", 0.0165, 0.3488, 0.4266], ["S", "8f", 0.1805, 0.4292, 0.2524], ["S", "8f", 0.2044, 0.0267, 0.0164]], "relaxed_in": "r²SCAN", "starting_structure": "a calculated one from the Materials Project"}, "values": {"bulk_modulus_GPa": 31.1, "shear_modulus_GPa": 13.0, "young_modulus_GPa": 34.2, "poisson_ratio": 0.32, "elastically_stable": true, "elastic_constants_GPa": {"C11": 45.3, "C12": 28.4, "C13": 24.6, "C22": 38.8, "C23": 21.5, "C33": 59.0, "C44": 12.4, "C55": 16.9, "C66": 20.6, "C15": 4.7, "C25": 0.6, "C35": 14.4, "C46": 0.8}, "density_g_per_cm3": 3.19, "hydrostatic_bulk_modulus_GPa": 29.8, "bulk_modulus_bounds_GPa": [29.8, 32.5], "shear_modulus_bounds_GPa": [11.4, 14.6], "universal_anisotropy_index": 1.5, "bulk_over_shear_modulus": 2.4, "young_moduli_along_x_y_z_GPa": [22.6, 19.0, 34.2], "linear_compressibilities_along_x_y_z_per_TPa": [8.97, 13.0, 11.6], "longitudinal_sound_speed_km_per_s": 3.9, "transverse_sound_speed_km_per_s": 2.02, "mean_sound_speed_km_per_s": 2.26, "debye_temperature_K": 232, "minimum_lattice_thermal_conductivity_W_per_m_K": 0.52}, "measured": ["Measured: density 3.23 g/cm³ (monoclinic)."], "ground_state": {"method": "r²SCAN", "program": "dft", "energy_above_hull_meV_per_atom": 28, "magnetic_order": "none"}, "run_times": {"this_property": ["r²SCAN relaxation in a fixed cell for the elastic constants, 3 runs (30 atoms, 30 k-points, 7 steps): 4 to 5 s each on one H100 GPU, summing to 13 s.", "r²SCAN relaxation in a fixed cell for the elastic constants, 6 runs (30 atoms, 30 k-points): from 29 s (5 steps) to 4.6 min (6 steps) on 16 vCPUs, summing to 8.0 min.", "Together these used 2.1 vCPU-hours and 13 s of an H100."]}}